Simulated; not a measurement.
{"formula": "CaLaNi2In4", "space_group": "Amm2", "property": "orbital make-up of the electronic states", "method": {"name": "r²SCAN, with Löwdin's projections of the states", "program": "our DFT code", "known_error": "In our tests on 61 crystals, our DFT code and VASP agreed within 0.05 eV on a centre and 1 point on a share nine times in ten, but another choice of orbitals often changes a share by 10 to 60% of itself, and typically moves a centre by 0.1 eV, or by 0.3 for an early metal's d and 0.7 for a metal's p."}, "notes": ["Our DFT code projects the states on free atoms' orbitals, made orthogonal by Löwdin's method, and our own script averages over energy, so counts and shares are approximate.", "A shell's centre is the mean energy of the middle 80% of its filled states, over all its element's atoms, and its marks are the means around their 10% and 90% points. Its count includes its share of the bonds, so a formally empty shell has one too.", "Energies are from the Fermi level, and states are counted down to −12 eV, or −17 for La 5d, In 5s and In 5p. A shell may have gaps between its marks, so its centre is a mean and needn't be a level. Weight in a distant band can pull a mark far out, and the centre too.", "Densities of states are of both spins, and are converged to about 5%, except beside narrow peaks and in dips. Those at the Fermi level are averaged over about 0.1 eV, so beside a steep edge they take in its tail.", "The rest of the states lies in shells that aren't named, such as most elements' outer s, or in no orbital, as between the atoms. Most metals' empty p shells aren't projected on, so their neighbours' counts and shares take in part of that weight.", "The empty d shell of Ca is projected on for the shares, and not for the counts.", "The d shells of Ca and La are wide enough to take in part of the neighbours' states, so their weight in the filled states and at the Fermi level can be too high.", "The f shell of La is empty in the free atom, so its count is mixed in from other states, and its weight in the filled states and at the Fermi level depends much on the projection.", "These states are calculated without spin–orbit coupling, which would split In 5p."], "structure": {"cell": {"a": 7.556, "b": 4.39, "c": 10.594}, "sites": [["Ca", "2a", 0, 0, 0], ["La", "2b", 0.5, 0, 0.1203], ["Ni", "2a", 0, 0, 0.2761], ["Ni", "2b", 0.5, 0, 0.8451], ["In", "4c", 0.1939, 0, 0.7135], ["In", "4c", 0.2965, 0, 0.4091]], "relaxed_in": "r²SCAN", "starting_structure": "a calculated one from the Open Quantum Materials Database"}, "values": {"filled_shells": {"La 5d": {"electrons_per_atom": 2.3, "centre_eV": -2.35, "lower_mark_eV": -6.1, "upper_mark_eV": -0.3}, "La 4f": {"electrons_per_atom": 0.2, "centre_eV": -1.5, "lower_mark_eV": -3.6, "upper_mark_eV": -0.3}, "Ni 3d": {"electrons_per_atom": 8.9, "centre_eV": -1.66, "lower_mark_eV": -2.5, "upper_mark_eV": -1.0}, "In 5s": {"electrons_per_atom": 1.2, "centre_eV": -5.82, "lower_mark_eV": -8.2, "upper_mark_eV": -2.1}, "In 5p": {"electrons_per_atom": 2.3, "centre_eV": -2.71, "lower_mark_eV": -6.4, "upper_mark_eV": -0.6}}, "states_at_the_fermi_level_per_eV_per_atom": 0.52, "mean_states_per_eV_per_atom_in_ranges_from_the_fermi_level": {"−1.5 to 0 eV": 0.87, "−0.3 to 0 eV": 0.49, "0 to 0.3 eV": 0.58, "0 to 1.5 eV": 0.48}, "shares_at_the_fermi_level_percent": {"In 5p": 39, "La 5d": 22, "Ni 3d": 16, "Ca 3d": 8, "In 5s": 5, "La 4f": 2, "the rest": 8}, "states_at_the_fermi_level_per_eV_per_atom_of_its_element": {"Ca 3d": 0.32, "La 5d": 0.91, "La 4f": 0.067, "Ni 3d": 0.34, "In 5s": 0.056, "In 5p": 0.4}}, "ground_state": {"method": "r²SCAN", "program": "our DFT code", "energy_above_hull_meV_per_atom": 19, "magnetic_order": "none"}, "notes_on_the_results": {"notes": ["Within 1.5 eV of the Fermi level the density of states, per eV and atom and averaged over about 0.1 eV, is highest (2.62) at the lower end of that range. Within 1.5 eV of the Fermi level it is lowest (0.30) at +0.55 eV."]}, "run_times": {"this_property": ["Our DFT code, r²SCAN single point with density of states, 2 runs (8 atoms, 405 k-points, 2,304-point k-mesh for the density of states): 50 to 59 s each on 16 vCPUs (AMD EPYC).", "Of these, the runs added for the analysis of the shells (methods run: r²SCAN) used 13 vCPU-minutes.", "Of these, the runs added for the analysis of the Fermi level (methods run: r²SCAN) used 16 vCPU-minutes.", "A calculation may also rest on runs that weren't added for it."]}}